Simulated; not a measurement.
{"formula": "PdGeSe3", "space_group": "C2/m", "property": "refractive index and optical absorption", "method": {"name": "r²SCAN+rVV10 by independent particles, moved to HSE06's gap, without excitons, local fields, phonons or spin–orbit coupling", "program": "dft", "known_error": "In our tests on 54 crystals with direct gaps over 1.2 eV, it missed the refractive index measured below the gap by 3% on average, while Abbe numbers were about a quarter too high, and absorption near the edge was often only half the measured."}, "notes": ["Local fields would lower the index and the absorption most for light polarised perpendicular to its chains.", "The onsets share the error of HSE06's gap. In our tests on nine compounds of Pd, Pt or Ir without moments, none an oxide, fluoride or chloride, HSE06 missed the measured gap by 0.3 eV on average, either way.", "Coordinates of k are in the reciprocal axes of the conventional cell."], "caution": "Some of these results are doubtful; see the notes after them.", "structure": {"cell": {"a": 14.754, "b": 3.635, "c": 9.47, "beta": 105.66}, "sites": [["Pd", "4i", 0.1146, 0, 0.4709], ["Ge", "4i", 0.4139, 0, 0.1922], ["Se", "4i", 0.1306, 0, 0.9727], ["Se", "4i", 0.3179, 0, 0.3577], ["Se", "4i", 0.42, 0, 0.7094]], "relaxed_in": "r²SCAN+rVV10", "starting_structure": "a calculated one from the Open Quantum Materials Database"}, "values": {"refractive_index_at_long_wavelengths": 3.04, "electronic_permittivity": 9.23, "refractive_index_at_589_nm": 3.75, "refractive_index_at_589_nm_by_polarisation": {"at 4° from a": 3.2, "along b": 3.95, "nearly perpendicular to the ab plane": 4.06}, "birefringence_at_long_wavelengths": 0.482, "birefringence_at_589_nm": 0.858, "abbe_number": null, "onset_of_direct_absorption_at_1_per_μm_eV": 1.86, "onset_above_band_gap_eV": 0.22, "onset_of_direct_absorption_at_10_per_μm_eV": 2.31, "direct_absorption_at_589_nm_per_μm": 2.7, "efficiency_of_an_ideal_solar_cell_0.5_μm_thick_by_direct_absorption_percent": 21.9}, "ground_state": {"method": "r²SCAN+rVV10", "program": "dft", "energy_above_hull_meV_per_atom": 0, "magnetic_order": "none"}, "notes_on_the_results": {"notes": ["Every transition is moved up by 0.59 eV, which makes the least direct gap 1.75 eV, as in HSE06. The band gap in HSE06 is 1.64 eV, and without phonons nothing is absorbed between the two.", "The transition across r²SCAN+rVV10's least direct gap, at the zone-boundary point k = (0, 0, 0.5), is forbidden or nearly so: its Kane energy 2|p|²/m is under 0.01 eV. The first transition at that point whose mean Kane energy is 1 eV or more lies 1.13 eV higher.", "Some polarisation reaches 1 per μm at 1.80 eV, and at 2.17 eV all of them do, a spread of 0.37 eV. The first polarisation lies at 24° from a and the last along b, 90° apart.", "Up to 9 eV, the mean ε₂, smoothed, has peaks of 15 at 3.1 eV and 8.2 at 5.2 eV.", "Light of 589 nm lies above the direct gap, so the index there is the real part of a complex one, which we haven't tested and which can change fast with the wavelength. The mean index rises by 0.5263 from 656 to 486 nm, for an Abbe number of 5.2, which doesn't count, since the crystal absorbs at or near those wavelengths.", "Sunlight (AM1.5G) offers 24.4 mA/cm² above the band gap of 1.64 eV, of which a film 500 nm thick on a mirror, with no reflection at its front, absorbs 17.9 by direct transitions. With only the radiative loss of a perfect absorber with that gap, a film's efficiency would be 21.9%.", "The remaining notes are on the crystal's structure and ground state.", "The crystal's relaxation moved far from the starting structure.", "At its size, the gap in r²SCAN+rVV10 is typically 20 to 40% too narrow, by our tests, and can be under half the real one."]}, "run_times": {"this_property": ["HSE06 single point with band energies (10 atoms, 60 k-points, bands at 7 k-points): 38 s on 16 vCPUs (AMD EPYC).", "r²SCAN+rVV10 single point with independent-particle optics, 2 runs (10 atoms, 81 k-points): 30 s (1 k-point for the optics, 26 empty bands) and 15 min (56 empty bands) on 4 vCPUs (AMD EPYC).", "Together these used 70 vCPU-minutes."]}}